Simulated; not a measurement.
{"formula": "WO2Cl2", "space_group": "Pmc2_1", "property": "point defect", "of": {"defect": "Nb on W's site"}, "method": {"name": "r²SCAN+rVV10 supercell at one k-point, searched from several starting structures in PBEsol, relaxed in VASP, given its energies by single points in our DFT code, corrected for its size, and set against HSE06's band edges", "program": "VASP 6.6.1 for the supercells' structures, with our DFT code for their energies, our DFT code for the band edges and the permittivity, and pydefect 0.10.1 for the correction", "known_error": "Twenty-four acceptors' levels were 0.26 eV from measured ones on average, and mostly too deep; formation energies were 0.5 eV off for Schottky and Frenkel pairs, nearly all in halides, and a like calculation of neutral oxygen vacancies was 0.8 eV off. All those tests but the oxygen vacancies' had VASP's energies for the supercells, and not our DFT code's. The cells weren't relaxed again in our DFT code, which would usually change the energies only slightly. A capture's relaxation and emission peak are more sensitive to that."}, "notes": ["Charges from +1 to −1 were calculated, in a supercell of 50 atoms whose images lie 10.9 Å apart. There, at one mean-value k-point, away from Γ, VASP relaxed ten defect structures with PBEsol, and then, with r²SCAN+rVV10, the best at each charge that the defect held. A relaxation stops, often at its first step in the second functional, once it is predicted to gain under 4 meV more in the first or 8 meV in the second, and that gain is counted. One that runs out of steps may have up to 50 meV left. The size correction (after Kumagai and Oba) uses a static permittivity of 3.9 to 8.9 by axis.", "Where Nb has a partly filled d or f shell, its levels are less sure, since r²SCAN misplaces such a shell.", "This Nb has no valence electron left to give once the defect's charge is −1, so at +1 the further holes are on the host's atoms. Only the nearest neighbours are listed, so longer bonds may be left out. In such a compound of W, HSE06's gap may be too wide as well as too narrow, and the levels' depths err with it. The edges' error also passes into the formation energies of charged states, and of those with a shallow or localised carrier.", "The remaining notes are on the crystal's structure and ground state.", "The gap in r²SCAN+rVV10 is typically 20 to 30% too narrow, by our tests."], "caution": "The crystal's structure or ground state is in some doubt; see the notes after the results.", "structure": {"cell": {"a": 7.978, "b": 3.865, "c": 7.623}, "sites": [["W", "2a", 0, 0.0554, 0], ["O", "2a", 0, 0.0071, 0.2308], ["O", "2a", 0, 0.4925, 0.483], ["Cl", "4c", 0.2838, 0.0165, 0.4664]], "relaxed_in": "r²SCAN+rVV10", "starting_structure": "a calculated one from the Materials Project"}, "values": {"host_band_gap_eV": 3.2, "stable_charges": [1, -1], "transition_levels": [{"charges": "+1/-1", "above_valence_band_eV": 1.18, "below_conduction_band_eV": 2.01}], "formation_energy_with_fermi_level_at_valence_band_top_eV": {"+1": null, "0": 2.26, "-1": 3.34}, "formation_energy_with_fermi_level_in_mid_gap_eV": 1.74, "growth_for_these_energies": {"chemical_potentials_from_elements_at_0_K_eV": {"Nb": -4.07, "W": -1.72}, "in_equilibrium_with": ["solid WOCl₄ from the Materials Project", "solid W₁₇O₄₇ from the Materials Project", "solid NbOCl₃ from the Materials Project"]}, "capture_of_a_carrier": {"charge_before": 0, "captures": "electron", "zero_phonon_line_eV": 2.12, "relaxation_energy_eV": 1.39, "mean_phonon_energy_meV": 36, "huang_rhys_factor": 38.9, "classical_barrier_to_nonradiative_capture_eV": 0.1, "emission_peak_if_radiative_eV": 0.73, "emission_width_at_300_K_eV": 0.68}}, "ground_state": {"method": "r²SCAN+rVV10", "program": "our DFT code", "energy_above_hull_meV_per_atom": 17, "magnetic_order": "none"}, "notes_on_the_results": {"notes": ["Aligned by the mean electrostatic potential, HSE06's valence-band top lies 0.54 eV below r²SCAN+rVV10's, and its conduction-band bottom 0.24 eV above r²SCAN+rVV10's, whose gap is 2.41 eV with the supercell's settings. These values leave out spin–orbit coupling, which narrows the ground state's gap by 0.07 eV. Unless it is said below, a deep level stays put while those edges move, so its depth changes by that edge's shift.", "The formation energies and levels are from single points in our DFT code with r²SCAN+rVV10, at the same k-point, on the structures that VASP relaxed: the perfect cell's and the defect's at charges of +1, 0 and −1. The elements' energies are our DFT code's too, as the chemical potentials are. The structures, the spins, the orbitals that decide which states count and the relaxation that follows a capture are VASP's. So are r²SCAN's own gap and band edges above.", "The level (+1/−1) takes more than one electron at once (negative U), and there the charge 0 lies 0.10 eV higher.", "At a charge of −1, it has 4 O at 1.83 to 2.20 Å and 2 Cl at 2.35 Å, where W had 4 O at 1.75 to 2.12 Å and 2 Cl at 2.30 Å. At a charge of +1, it has 4 O at 1.80 to 2.15 Å and 1 Cl at 2.25 Å, where W had 4 O at 1.75 to 2.12 Å and 2 Cl at 2.30 Å (of which 1 Cl is now 3.83 Å away), and lies 0.4 Å off the site, and one Cl atom has moved 2.3 Å off its site, and two Cl have formed a bond of 1.99 Å.", "By these energies the crystal can't form from Cl₂ and O₂ at 1000 K and 1 bar (−1.20 eV for Cl and −1.10 eV for O), so the growth that needs the least of those gases is taken, whether or not it is the best.", "At a charge of 0 the defect can capture an electron from the conduction-band bottom, which frees 2.12 eV. The atoms then move, by 8.7 amu^½ Å in mass-weighted distance, and give 1.39 eV to phonons, so the emission peaks at 0.73 eV. Of that relaxation, 0.16 eV is the correction for the cell's size, mostly for the ions' polarisation beyond it. The motion and its forces are only those within the cell. By the forces that set off that motion, the phonons' mean energy is 36 meV, and so the Huang–Rhys factor is 39. That makes the band 0.52 eV wide at half its height in the cold, and 0.68 eV at 300 K. The two states' parabolas cross 0.10 eV up, which is the classical barrier to capture without light. Any error in HSE06's gap passes into these energies. This capture is at the level (0/−1), 1.08 eV above the valence-band top and 2.12 eV below the conduction-band bottom. That isn't among the levels above, since the state at a charge of 0 misses being stable by 0.10 eV where it comes nearest. In that state, with one unpaired electron and 87% of the atoms' spin on two Cl, it has 4 O at 1.81 to 2.19 Å and 1 Cl at 2.31 Å, where W had 4 O at 1.75 to 2.12 Å and 2 Cl at 2.30 Å (of which 1 Cl is now 2.61 Å away), and one Cl atom has moved 0.9 Å off its site. Stiff modes rule the phonons' mean energy, so the Huang–Rhys factor is a lower bound. This isn't the light of a transition within Nb's own d or f shells, which wasn't calculated. In our tests in GaN, this method's emission peaks were 0.15 to 0.9 eV too low.", "With two or more holes, this defect may have a lower structure than the search found, since two O atoms can then bond, and not every pair was tried. So the values that this is likeliest to change aren't given, and the others are for the structures that were found.", "The remaining notes are on the crystal's structure and ground state.", "The crystal lies 17 meV per atom above another structure of this formula, one from our own calculations in space group Cc."]}, "run_times": {"this_property": ["Our DFT code, r²SCAN single point, 2 runs (10 atoms): 11 s (40 k-points) and 18 s (160 k-points) on 4 vCPUs (AMD EPYC).", "Our DFT code, r²SCAN single point with band energies, 2 runs (10 atoms, 40 k-points): 12 s (bands at 20 k-points) and 24 s (bands at 69 k-points) on 4 vCPUs (AMD EPYC).", "Our DFT code, HSE06 single point with band energies (10 atoms, 54 k-points, bands at 4 k-points): 63 s on 16 vCPUs (AMD EPYC).", "Our DFT code, r²SCAN single point with band energies (10 atoms, 108 k-points, bands at 4 k-points): 10 s on 4 vCPUs (AMD EPYC).", "Our DFT code, r²SCAN DFPT Γ-point phonons, permittivity and Born charges with their ground state (10 atoms, 72 k-points, further k-points of its own for the field's response): 33 s on 16 vCPUs (AMD EPYC).", "pydefect, finite-size charge corrections, 11 runs: 2 to 3 s each on 4 vCPUs (AMD EPYC), summing to 27 s.", "Our DFT code, r²SCAN+rVV10 single point, 4 runs (50 atoms, 1 k-point): from 54 s to 3.5 min (spin-polarised) on 4 vCPUs (Intel Xeon), summing to 7.7 min.", "Our DFT code, r²SCAN+rVV10 single point with band energies (10 atoms, 108 k-points, bands at 4 k-points): 39 s on 4 vCPUs (Intel Xeon).", "Its runs, timed or not, include those on the perfect crystal, and any on an element, but not those behind its hull of competing phases."]}}